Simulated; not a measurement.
{"formula": "Sc4CO", "space_group": "Imma", "property": "electric field gradients and quadrupole couplings", "method": {"name": "r²SCAN", "program": "dft", "known_error": "In our tests on 74 crystals, 83 quadrupole couplings of various elements lay typically 10% from the measured ones, and within 25% four times in five, though small ones can be far off."}, "notes": ["The gradients are for atoms at rest. Vzz is the tensor's principal value of largest size. A coupling is the size of eQVzz/h, for the isotope's tabulated quadrupole moment Q (Stone, IAEA, INDC(NDS)-0833, 2021). A site's number counts its element's sites in the structure's order."], "caution": "Some of these results are doubtful; see the notes after them.", "values": {"sites": {"Sc1": {"Vzz_1e21_V_per_m2": -3.91, "asymmetry": 0.24, "Vzz_axis": "towards a neighbouring C", "isotope": "45Sc", "quadrupole_coupling_size_MHz": 20.8, "highest_NQR_line_MHz": 4.44}, "Sc2": {"Vzz_1e21_V_per_m2": 3.64, "asymmetry": 0.08, "Vzz_axis": "towards a neighbouring O", "isotope": "45Sc", "quadrupole_coupling_size_MHz": 19.3, "highest_NQR_line_MHz": 4.14}, "C": {"Vzz_1e21_V_per_m2": -0.57, "asymmetry": 0.38}, "O": {"Vzz_1e21_V_per_m2": -1.03, "asymmetry": 0.71, "isotope": "17O", "quadrupole_coupling_size_MHz": 0.64, "highest_NQR_line_MHz": 0.178}}}, "structure": {"cell": {"a": 6.513, "b": 6.589, "c": 9.14}, "sites": [["Sc", "8h", 0, 0.0117, 0.2447], ["Sc", "8i", 0.2376, 0.25, 0.0038], ["C", "4a", 0, 0, 0], ["O", "4c", 0.25, 0.25, 0.25]], "relaxed_in": "r²SCAN", "starting_structure": "a calculated one from the Alexandria database"}, "ground_state": {"method": "r²SCAN", "program": "dft", "energy_above_hull_meV_per_atom": 48, "magnetic_order": "none"}, "notes_on_the_results": {"notes": ["At C and O, a coarser mesh of k-points may change the gradient by up to a quarter, or by 0.04 × 10²¹ V/m² where it is small."]}, "run_times": {"this_property": ["r²SCAN single point with electric field gradients, 2 runs (12 atoms): 8 s (8×8×8 k-mesh) and 11 s (10×10×10 k-mesh) on 16 vCPUs (AMD EPYC)."]}}